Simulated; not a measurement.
{"formula": "La(CN2)Cl", "space_group": "P2_1/m", "property": "doping limits", "method": {"name": "r²SCAN supercells of the charged native defects, at one k-point, corrected for their size, and set against HSE06's band edges", "program": "VASP 6.6.1, with our DFT code for the band edges and the permittivity, and pydefect 0.10.1 for the correction", "known_error": "Where two crystals' limits differed by 0.75 eV or more, the one with the lower value had reached the higher measured carrier density in 26 of 26 p-type pairs, mostly against three oxides, and 36 of 47 n-type ones, and in wide gaps the limits can be too hopeful by 0.7 eV or more."}, "notes": ["The limits are from vacancies of La, C, N and Cl; the vacancy of a whole CN₂ ion; interstitial La, C, N and Cl; the antisites Cl on N, Cl on La, Cl on C, N on La, N on C, La on Cl, La on N, C on Cl, N on Cl and C on N. Net charges are in brackets, with any spin. With its electrons paired, each is taken at its usual charges, or, if it has none, at growing charges of both signs, up to one that is too great for it, and beyond 4 only as far as its ions' full charges lead. Unpaired electrons are tried where one of those states has a level for them. A listed state needn't be the defect's stable one anywhere in the gap, and at a high charge may include carriers that the host traps beside it. No molecular ion was calculated as an interstitial. The supercell has 60 atoms, and its images lie 9.7 Å apart. There, at one mean-value k-point, away from Γ, VASP relaxed 157 defect structures with PBEsol, and then, with r²SCAN, each defect's best at each charge that it held. A relaxation stops, often at its first step in the second functional, once it is predicted to gain under 4 meV more in the first or 8 meV in the second, and that gain is counted. One that runs out of steps may have up to 50 meV left. The size correction (after Kumagai and Oba) uses a static permittivity of 11.7 to 17.7 by axis.", "A limit is the Fermi level at which the first of these native defects costs nothing, and says nothing of whether a dopant dissolves or is shallow. The growth may be as rich in Cl as the element is at 0 K, and isn't limited by the hot gas.", "The remaining notes are on the crystal's structure and ground state.", "The gap in r²SCAN is typically 20 to 30% too narrow, by our tests."], "values": {"host_band_gap_eV": 4.66, "p_type_limit_above_valence_band_eV": 2.03, "n_type_limit_below_conduction_band_eV": 0.51, "growth_for_these_limits": "the one that needs the least gas"}, "structure": {"cell": {"a": 5.338, "b": 4.035, "c": 7.589, "beta": 100.43}, "sites": [["La", "2e", 0.1781, 0.25, 0.236], ["C", "2e", 0.3466, 0.25, 0.8588], ["N", "2e", 0.1225, 0.25, 0.881], ["N", "2e", 0.5676, 0.25, 0.841], ["Cl", "2e", 0.7445, 0.25, 0.4567]], "relaxed_in": "r²SCAN", "starting_structure": "a measured one from the Crystallography Open Database"}, "ground_state": {"method": "r²SCAN", "program": "our DFT code", "energy_above_hull_meV_per_atom": 0, "magnetic_order": "none"}, "notes_on_the_results": {"notes": ["Aligned by the mean electrostatic potential, HSE06's valence-band top lies 0.47 eV below r²SCAN's, and its conduction-band bottom 0.47 eV above r²SCAN's, whose gap is 3.72 eV with the supercell's settings. The chemical potentials are bounded by the crystal's competing phases, calculated in our DFT code with r²SCAN at 0 K, and by N₂ at 1000 K and 1 bar, with free energies from CODATA and the NIST-JANAF tables. Any lower form of its own formula is ignored.", "p-type limit: 2.03 eV, counted from the valence-band top into the gap. With the Fermi level there, the Cl vacancy (+) costs nothing. This is with chemical potentials, counted from the elements at 0 K, of −3.12 eV for La, 0.00 eV for C, −0.72 eV for N and −2.79 eV for Cl, in equilibrium with elemental C, solid La₂NCl₃ from the Materials Project and solid La₂(CN₂)NCl from the Materials Project. By these energies the crystal can't form from N₂ at 1000 K and 1 bar (−1.03 eV for N), so the growth that needs the least of that gas is taken, whether or not it is the best. For p-type doping it is usually the worst.", "In that growth, with the Fermi level at the valence-band top, the formation energies, in the order in which the donors would pin it, are −2.03 eV for the Cl vacancy (+), −3.77 eV for the CN₂ vacancy (2+), −5.65 eV for La on Cl (4+), −1.10 eV for the N vacancy (+), −3.24 eV for La on Cl (3+, spin 1/2), −2.79 eV for interstitial La (3+), −0.63 eV for the CN₂ vacancy (+, spin 1/2), −2.14 eV for La on N (4+), −1.59 eV for interstitial C (4+), −0.52 eV for La on N (3+, spin 1/2), −0.20 eV for La on Cl (2+, spin 1), −0.27 eV for interstitial C (3+, spin 1/2), 0.09 eV for interstitial La (2+, spin 1/2), 0.27 eV for C on Cl (3+), 0.21 eV for N on C (+), 1.27 eV for C on Cl (2+, spin 1/2), 1.74 eV for Cl on N (2+), 2.72 eV for interstitial N (3+), 2.04 eV for La on N (2+), 2.89 eV for interstitial N (2+, spin 1/2), 2.94 eV for Cl on N (+, spin 1/2), 2.95 eV for La on Cl (+, spin 1/2), 3.27 eV for C on Cl (+), 3.83 eV for interstitial N (+), 4.58 eV for interstitial Cl (+), 9.29 eV for N on La (2+), 10.38 eV for Cl on La (2+), 5.46 eV for La on N (+, spin 1/2), 6.38 eV for Cl on C (+), 9.74 eV for N on La (+, spin 1/2) and 11.05 eV for Cl on La (+, spin 1/2). For a lower form of interstitial N (3+) and N on La (4+) there is only a rough estimate from PBEsol, by which each would pin the Fermi level later. Around the Cl vacancy (+), its 4 nearest La (at first 3.05 to 3.18 Å away) move about 0.15 Å outwards, its 2 nearest C (at first 3.10 Å away) move about 0.1 Å inwards, its 6 nearest N (at first 3.22 to 3.48 Å away) move about 0.1 Å inwards, and its 4 nearest Cl (at first 3.36 to 3.45 Å away) move by up to 0.3 Å inwards.", "n-type limit: 0.51 eV, counted from the conduction-band bottom into the gap. With the Fermi level there, the La vacancy (3−) costs nothing. This is in the same growth.", "In that growth, with the Fermi level at the conduction-band bottom, the formation energies, in the order in which the acceptors would pin it, are −1.54 eV for the La vacancy (3−), −0.86 eV for N on Cl (2−), −1.65 eV for the C vacancy (4−), −1.07 eV for interstitial N (3−), −0.17 eV for the N vacancy (3−), 0.05 eV for the C vacancy (3−, spin 1/2), 0.08 eV for C on N (−), 0.34 eV for Cl on La (4−), 0.60 eV for C on Cl (3−), 0.71 eV for interstitial N (2−, spin 1/2), 2.67 eV for N on La (6−), 2.01 eV for N on La (4−), 1.04 eV for the N vacancy (2−, spin 1/2), 2.81 eV for N on La (5−, spin 1/2), 2.00 eV for Cl on C (3−), 2.56 eV for Cl on La (3−, spin 1/2), 2.98 eV for N on La (3−, spin 1/2), 2.05 eV for C on Cl (2−, spin 1/2), 2.30 eV for the La vacancy (2−, spin 1/2), 1.17 eV for the Cl vacancy (−), 2.42 eV for interstitial Cl (2−, spin 1/2), 5.40 eV for La on N (4−, spin 1), 5.72 eV for La on Cl (4−), 1.47 eV for N on Cl (−, spin 1/2), 1.83 eV for the N vacancy (−), 5.52 eV for La on Cl (3−, spin 1/2), 4.07 eV for Cl on C (2−, spin 1/2), 2.26 eV for interstitial N (−), 4.69 eV for Cl on La (2−), 5.05 eV for La on Cl (2−), 2.54 eV for interstitial Cl (−), 5.59 eV for N on La (2−), 7.30 eV for La on N (2−, spin 1), 3.78 eV for C on Cl (−), 5.20 eV for La on Cl (−, spin 1/2), 5.45 eV for Cl on C (−) and 7.95 eV for Cl on La (−, spin 1/2). Where a defect costs more at a greater charge, by these energies it never takes that charge with the Fermi level in the gap. For Cl on C (5−), a lower form of N on La (2−) and N on La (−) there is only a rough estimate from PBEsol, by which each would pin the Fermi level later. Around the La vacancy (3−), its 5 nearest N (at first 2.56 to 2.66 Å away) move about 0.25 Å outwards, and its 3 nearest Cl (at first 3.05 to 3.09 Å away) move about 0.1 Å outwards.", "HSE06 often falls short in a gap this wide. DD-RSH-CAM, a hybrid whose exact exchange follows the crystal's screening in r²SCAN, puts the band edges 5.6 eV apart, by our DFT code and without spin–orbit coupling. With its edges in place of HSE06's, the same defects would give a p-type limit of 2.49 eV and an n-type limit of 0.96 eV. In our tests on four oxides and nitrides, published n-type limits lay within about 0.2 eV of DD-RSH-CAM's, and three p-type ones between the two hybrids'.", "The N vacancy (3+), the N vacancy (2+), Cl on La (4+), Cl on La (3+), Cl on C (3+), Cl on C (2+), La on N (6+), La on N (5+), C on Cl (5+) and C on Cl (4+) are left out, since each doesn't hold that charge here, and takes electrons from the valence band or from distant atoms. Whether a defect holds a charge was tested only in PBEsol or r²SCAN, so a state that is left out might be held with the Fermi level between r²SCAN's band edge and HSE06's. One of the runs for each of N on La (6−), La on N (2−, spin 1) and La on N (4−, spin 1) gave no usable energy, so a cheaper form may have been missed. A hole or an electron in a wide orbital that is made of a band's own states is taken to move with that band's edge from r²SCAN to HSE06. The formation energies above include that change, which is 0.47 eV for the La vacancy (2−, spin 1/2)."]}, "run_times": {"this_property": ["Our DFT code, r²SCAN single point (10 atoms, 60 k-points): 7 s on 4 vCPUs (Intel Xeon 6975P-C).", "Our DFT code, HSE06 single point with band energies (10 atoms, 36 k-points, bands at 3 k-points): 48 s on 16 vCPUs (Intel Xeon).", "Our DFT code, r²SCAN single point with band energies (10 atoms, 120 k-points, bands at 4 k-points): 4 s on 4 vCPUs (AMD EPYC).", "Our DFT code, r²SCAN DFPT Γ-point phonons, permittivity and Born charges with their ground state (10 atoms, 60 k-points, further k-points of its own for the field's response): 21 s on 16 vCPUs (AMD EPYC).", "pydefect, finite-size charge corrections, 229 runs: 2 to 5 s each on 4 vCPUs, summing to 9.1 min.", "Our DFT code, r²SCAN DFPT permittivity and Born charges with their ground state (10 atoms, 60 k-points, further k-points of its own for the field's response): 17 s on 16 vCPUs (AMD EPYC).", "Our DFT code, RPA@r²SCAN dielectric matrix at one q-point with its ground state (10 atoms, 4 k-points, 671 empty bands, 150 eV screening cutoff): 20 s on 16 vCPUs (Intel Xeon).", "Our DFT code, DD-RSH-CAM single point (10 atoms, 36 k-points): 46 s on 16 vCPUs (Intel Xeon).", "Our DFT code, DD-RSH-CAM's screened stand-in single point with band energies (10 atoms, 36 k-points, bands at 3 k-points): 41 s on 16 vCPUs (Intel Xeon).", "Its runs, timed or not, include those on the perfect crystal, and any on an element, but not those behind its hull of competing phases."]}}